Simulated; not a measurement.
{"formula": "KInSe2", "space_group": "C2/c", "property": "effective masses", "method": {"name": "r²SCAN+rVV10 without spin–orbit coupling or phonons, as the bare bands' conductivity masses, averaged over each edge's carriers at 300 K", "program": "The DFT code and BoltzTraP2 26.3.1", "known_error": "In our tests against HSE06 with spin–orbit coupling, r²SCAN's mean masses were 8% off for the electrons of 12 semiconductors and 13% off for the holes of nine, which were mostly too light."}, "notes": ["A carrier's mass is the harmonic mean over directions.", "The distance to the next band is the least at one k-point, among the states within 0.1 eV of the edge.", "Spin–orbit coupling on its heavy atoms can change the masses markedly.", "The remaining notes are on the crystal's structure and ground state.", "A real form can lie above another if it is made at high pressure or temperature. DFT can also misrank two forms, as r²SCAN puts rutile above anatase, and hcp Co above bcc.", "The gap in r²SCAN+rVV10 is typically 20 to 30% too narrow, by our tests."], "caution": "The crystal's structure or ground state is in some doubt; see the notes after the results.", "structure": {"cell": {"a": 11.438, "b": 11.441, "c": 15.463, "beta": 98.7}, "sites": [["K", "8f", 0.0174, 0.1684, 0.3853], ["K", "8f", 0.232, 0.416, 0.1218], ["In", "8f", 0.1019, 0.1977, 0.6515], ["In", "8f", 0.146, 0.4461, 0.8425], ["Se", "4e", 0, 0.4131, 0.25], ["Se", "4e", 0, 0.9402, 0.25], ["Se", "8f", 0.0587, 0.3107, 0.9495], ["Se", "8f", 0.1989, 0.0599, 0.5505], ["Se", "8f", 0.238, 0.1737, 0.2596]], "relaxed_in": "r²SCAN+rVV10", "starting_structure": "a measured one from the Crystallography Open Database"}, "values": {"electron_mass_mₑ": 0.25, "electron_masses_by_direction_mₑ": {"normal to the bc plane": 0.23, "along b": 0.23, "along c": 0.32}, "electron_density_of_states_mass_mₑ": 0.25, "effective_density_of_conduction_states_at_300_K_per_cm3": 3.1e+18, "conduction_bottom_at": "Γ", "distance_to_the_next_conduction_band_eV": 0.55, "hole_mass_mₑ": 2.3, "hole_masses_by_direction_mₑ": {"along a": 1.6, "along b": 1.6, "normal to the ab plane": 20}, "hole_density_of_states_mass_mₑ": 5.6, "effective_density_of_valence_states_at_300_K_per_cm3": 3.3e+20, "valence_top_at": "Γ", "distance_to_the_next_valence_band_eV": 0.0}, "ground_state": {"method": "r²SCAN+rVV10", "program": "dft", "energy_above_hull_meV_per_atom": 13, "magnetic_order": "none"}, "notes_on_the_results": {"notes": ["The remaining notes are on the crystal's structure and ground state.", "The crystal lies 13 meV per atom above another structure of this formula, one built by analogy with a form of KTlSe₂, in space group I4/mcm."]}, "run_times": {"this_property": ["r²SCAN+rVV10 single point with band energies, 6 runs (32 atoms, 12 k-points): from 17 s (bands at 18 k-points) to 2.4 min (bands at 320 k-points) on 16 vCPUs (AMD EPYC), summing to 10 min.", "BoltzTraP2, band interpolation and Boltzmann transport (32 atoms, 14 bands, 547 irreducible k-points): 11 s on 4 vCPUs (AMD EPYC).", "Together these used 2.7 vCPU-hours."]}}